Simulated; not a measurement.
{"title": "S in place of Si, by its depth in H-covered Si(001)-2×1, strained by +1.5% in its plane", "sort": "surface segregation", "process": "epitaxy on Si from the vapour, or its doping, pretreatment or contamination", "equation": "S (deep) + Si (shallow) → S (shallow) + Si (deep)", "surface": "H-covered Si(001)-2×1, strained by +1.5% in its plane: rows of dimers, eight to a cell. Each dangling bond bears H.", "series": [{"series": "surface segregation, as the dopant changes (crystal: Si; face: (001)-2×1; cover: H; strain: strained by +1.5% in its plane)", "what_changes": "the dopant", "here": "S"}, {"series": "surface segregation, as the strain changes (dopant: S; crystal: Si; face: (001)-2×1; cover: H)", "what_changes": "the strain", "here": "strained by +1.5% in its plane"}, {"series": "surface segregation, as the cover changes (dopant: S; crystal: Si; face: (001)-2×1; strain: strained by +1.5% in its plane)", "what_changes": "the cover", "here": "H"}], "method": {"slab": "The slab has 14 atomic layers, and was built, before its strain, at the bulk's r²SCAN+rVV10 lattice constants. Its lowest two layers are held, as is the underside's ending of H. The top's reconstruction and cover were chosen, and weren't tested against others. The dopant was relaxed from the lattice's sites, and from those with four neighbours in the lattice also with one bond stretched. No other form, such as an interstitial, was searched for. For this record DFT relaxed all but the 64 held atoms of the slab's 272 (Si₂₂₃H₄₈S), in a periodic cell of 15.61 by 15.61 Å at 90° (2.44 nm²) that is 32.5 Å high.", "dft": "Plane-wave PAW DFT in our DFT code, with a cutoff of 510 eV (around which the plane waves fade out), the single k-point (0.25, 0.25), Gaussian smearing of 0.02 eV and a dipole correction. Each gas is one molecule in a box, at the same cutoff. Structures were converged on r²SCAN+rVV10's own forces, to 0.03 eV/Å unless a doubt says otherwise, by our optimiser, in which a learned potential only chooses the next point. Each energy is then a single point with a search for lower electronic states, magnetic ones included. The values in HSE06-D3(BJ), rev-vdW-DF2 and RPBE are such single points on r²SCAN+rVV10's structures, and not those methods' own minima or saddles. RPBE has no dispersion term, so can put a state that dispersion binds, as it does a large adsorbed molecule, far too high.", "search": "Each slab was relaxed by DFT from the built lattice, with no search for rebuilt forms, so a lower form may exist."}, "known_errors": ["This sort of step missed our check against measurements. Against 6 measured segregation enthalpies on Si(001) and Ge(001), r²SCAN+rVV10 was off by 0.29 eV on average (53% of their mean size), and too low in 4. On the same structures the error was 0.30 eV (53%) in HSE06-D3(BJ), 0.26 eV (47%) in rev-vdW-DF2, 0.28 eV (51%) in RPBE. Of 9 differences over 0.3 eV between those cases, r²SCAN+rVV10 had the right sign in 8, and was off by 0.39 eV (72%) on average. The references are all one laboratory's, from growth that may not have reached equilibrium, and no compound was checked.", "On our structures, mostly of non-metals, VASP's single points repeated 133 of r²SCAN+rVV10's barriers to 0.008 eV on average (1% of their mean size), and 159 reaction energies to 0.012 eV (1%). A finer k-mesh moved such values by under 0.01 eV on average (under 1%), and by 0.17 eV at most.", "Segregation energies can depend more on the k-mesh than that average, where the dopant gives a carrier. A dopant can also give its carrier to the surface's own states, and its energy then needn't have levelled off by the deep reference's layer.", "Energies are electronic ones, extrapolated to no smearing, with no zero-point, thermal or entropy terms and no spin–orbit coupling. They hold for this slab and coverage, and the slab's size wasn't varied for this case."], "doubts": ["Some of these results are doubtful; see the notes after them."], "values": [{"quantity": "segregation energy to the top atomic layer", "definition": "The neutral slab's energy with the S atom there, less that with it in the ninth atomic layer, so it's negative where the shallower site is favoured. There is one S atom to 244 Å² of the face, so neither state is the dilute bulk's. In a covered site the S atom starts bonded to that site's H.", "eV": {"r²SCAN+rVV10": -0.45, "HSE06-D3(BJ)": -0.68, "rev-vdW-DF2": -0.39, "RPBE": -0.45}, "agreement": "The slab's 3 methods with dispersion agree on the sign, and span 0.29 eV, or 64% of r²SCAN+rVV10's value. RPBE, without dispersion, has the same sign as r²SCAN+rVV10."}, {"quantity": "segregation energy to the second atomic layer", "definition": "As for the value before, at this site.", "eV": {"r²SCAN+rVV10": -0.33, "HSE06-D3(BJ)": -0.53, "rev-vdW-DF2": -0.17, "RPBE": -0.2}, "agreement": "The slab's 3 methods with dispersion agree on the sign, and span 0.36 eV, or 109% of r²SCAN+rVV10's value. RPBE, without dispersion, has the same sign as r²SCAN+rVV10."}, {"quantity": "segregation energy to the third atomic layer (between the dimer rows)", "definition": "As for the value before, at this site.", "eV": {"r²SCAN+rVV10": 0.17, "HSE06-D3(BJ)": 0.05, "rev-vdW-DF2": 0.16, "RPBE": 0.1}, "agreement": "The slab's 3 methods with dispersion agree on the sign, and span 0.12 eV, or 71% of r²SCAN+rVV10's value. RPBE, without dispersion, has the same sign as r²SCAN+rVV10."}, {"quantity": "segregation energy to the third atomic layer (under a dimer row)", "definition": "As for the value before, at this site.", "eV": {"r²SCAN+rVV10": -0.29, "HSE06-D3(BJ)": -0.4, "rev-vdW-DF2": -0.24, "RPBE": -0.3}, "agreement": "The slab's 3 methods with dispersion agree on the sign, and span 0.16 eV, or 55% of r²SCAN+rVV10's value. RPBE, without dispersion, has the same sign as r²SCAN+rVV10."}, {"quantity": "segregation energy to the fourth atomic layer (between the dimer rows)", "definition": "As for the value before, at this site.", "eV": {"r²SCAN+rVV10": 0.12, "HSE06-D3(BJ)": 0.16, "rev-vdW-DF2": 0.09, "RPBE": 0.05}, "agreement": "The slab's 3 methods with dispersion agree on the sign, and span 0.07 eV, or 58% of r²SCAN+rVV10's value. RPBE, without dispersion, has the same sign as r²SCAN+rVV10."}, {"quantity": "segregation energy to the fourth atomic layer (under a dimer row)", "definition": "As for the value before, at this site.", "eV": {"r²SCAN+rVV10": -0.03, "HSE06-D3(BJ)": -0.11, "rev-vdW-DF2": 0.03, "RPBE": 0.07}, "agreement": "The slab's 3 methods with dispersion lie on both sides of zero, and span 0.14 eV."}, {"quantity": "segregation energy to the sixth atomic layer", "definition": "As for the value before, at this site.", "eV": {"r²SCAN+rVV10": -0.02, "HSE06-D3(BJ)": -0.06, "rev-vdW-DF2": -0.01, "RPBE": 0.0}, "agreement": "The slab's 3 methods with dispersion agree on the sign, and span 0.05 eV."}, {"quantity": "segregation energy to the top atomic layer, with that site's H gone to the gas as ½ H₂", "definition": "The energy of the slab with a bare S atom in its top layer and of half a H₂ molecule, less that of the wholly covered slab with the S atom in the ninth atomic layer.", "eV": {"r²SCAN+rVV10": -1.25, "HSE06-D3(BJ)": -1.38, "rev-vdW-DF2": -1.09, "RPBE": -1.23}, "agreement": "The slab's 3 methods with dispersion agree on the sign, and span 0.29 eV, or 23% of r²SCAN+rVV10's value. RPBE, without dispersion, has the same sign as r²SCAN+rVV10."}], "notes": ["HSE06-D3(BJ)'s values are less sure, since the program warned of the state “S in the second atomic layer”, the state “S in the fourth atomic layer (under a dimer row)”, the state “S in the sixth atomic layer” and the state “S in the top atomic layer, without that site's H” (gap may close, dispersion reference change)."], "states": {"about": "All of these are r²SCAN+rVV10's, unless a key names another method. An atom's number is its place in the cell, and a bonded neighbour is any atom within about 1.3 times the sum of the covalent radii, which at a saddle can be a mere contact. Bader's charges are left out where their basins were doubtful, and on a slab with covalent bonds between like atoms, where their signs can mislead. Löwdin's are on another scale, and are too positive by the electrons that their orbitals miss, as their mean shows. Atoms' moments are Hirshfeld's. A slab's gap and edges are those of the whole thin slab at its k-points, surface states and underside included, so they aren't the material's own. Those points omit Γ, so they can overstate even the slab's gap, and serve only to compare states. Where a molecule has no bound empty level, its LUMO is a state of its box. The dipole is the whole cell's, and is positive where its positive end is on top.", "each": [{"state": "S in the top atomic layer", "formula": "Si₂₂₃H₄₈S", "forms_relaxed_by_dft": 1, "bonded_neighbours_Å": {"S11": "H271 1.38, Si27 2.34, Si23 2.34"}, "loewdin_charges_e": {"S11": 0.05, "mean of all atoms": 0.04}, "gap_eV": {"r²SCAN+rVV10": 0.94, "HSE06-D3(BJ)": 1.32}, "band_edges_from_the_vacuum_eV": {"r²SCAN+rVV10": {"highest_filled": -4.78, "lowest_empty": -3.84}, "HSE06-D3(BJ)": {"highest_filled": -4.96, "lowest_empty": -3.64}}, "dipole_e_Å": 0.08, "positions_Å": "S11 7.69 7.80 24.26; Si23 7.89 5.85 23.00; Si27 7.89 9.76 23.00; H271 6.32 7.80 24.16"}, {"state": "S in the second atomic layer", "formula": "Si₂₂₃H₄₈S", "forms_relaxed_by_dft": 2, "bonded_neighbours_Å": {"S23": "Si39 2.24, Si7 2.32, Si11 2.32"}, "loewdin_charges_e": {"S23": -0.1, "mean of all atoms": 0.04}, "moments_muB": {"cell": 0.0, "Si38": -0.41}, "gap_eV": {"r²SCAN+rVV10": 0.25, "HSE06-D3(BJ)": 0.43}, "band_edges_from_the_vacuum_eV": {"r²SCAN+rVV10": {"highest_filled": -3.99, "lowest_empty": -3.74}, "HSE06-D3(BJ)": {"highest_filled": -3.97, "lowest_empty": -3.54}}, "dipole_e_Å": 0.27, "positions_Å": "Si7 8.75 3.87 24.23; Si11 8.75 7.83 24.23; S23 8.24 5.85 23.12; Si39 9.91 5.85 21.63"}, {"state": "S in the third atomic layer (between the dimer rows)", "formula": "Si₂₂₃H₄₈S", "forms_relaxed_by_dft": 2, "bonded_neighbours_Å": {"S38": "Si22 2.31, Si54 2.37, Si58 2.37"}, "loewdin_charges_e": {"S38": -0.09, "mean of all atoms": 0.04}, "gap_eV": {"r²SCAN+rVV10": 0.39, "HSE06-D3(BJ)": 0.61}, "band_edges_from_the_vacuum_eV": {"r²SCAN+rVV10": {"highest_filled": -4.25, "lowest_empty": -3.86}, "HSE06-D3(BJ)": {"highest_filled": -4.29, "lowest_empty": -3.68}}, "dipole_e_Å": 0.07, "positions_Å": "Si22 3.65 5.85 22.91; S38 5.61 5.85 21.68; Si54 5.78 3.86 20.41; Si58 5.79 7.85 20.41"}, {"state": "S in the third atomic layer (under a dimer row)", "formula": "Si₂₂₃H₄₈S", "forms_relaxed_by_dft": 2, "bonded_neighbours_Å": {"S39": "Si24 2.26, Si59 2.30, Si55 2.30"}, "loewdin_charges_e": {"S39": -0.1, "mean of all atoms": 0.04}, "gap_eV": {"r²SCAN+rVV10": 0.58, "HSE06-D3(BJ)": 0.88}, "band_edges_from_the_vacuum_eV": {"r²SCAN+rVV10": {"highest_filled": -4.6, "lowest_empty": -4.02}, "HSE06-D3(BJ)": {"highest_filled": -4.71, "lowest_empty": -3.83}}, "dipole_e_Å": -0.09, "positions_Å": "Si24 11.52 5.85 22.93; S39 9.81 5.85 21.45; Si55 9.79 3.90 20.23; Si59 9.79 7.80 20.23"}, {"state": "S in the fourth atomic layer (between the dimer rows)", "formula": "Si₂₂₃H₄₈S", "forms_relaxed_by_dft": 2, "bonded_neighbours_Å": {"S58": "Si74 2.50, Si75 2.51, Si42 2.51, Si38 2.53"}, "loewdin_charges_e": {"S58": -0.13, "mean of all atoms": 0.04}, "gap_eV": {"r²SCAN+rVV10": 0.34, "HSE06-D3(BJ)": 0.52}, "band_edges_from_the_vacuum_eV": {"r²SCAN+rVV10": {"highest_filled": -4.08, "lowest_empty": -3.74}, "HSE06-D3(BJ)": {"highest_filled": -4.06, "lowest_empty": -3.53}}, "dipole_e_Å": 0.23, "positions_Å": "Si38 5.85 5.74 21.96; Si42 5.85 9.85 21.95; S58 5.85 7.81 20.49; Si74 3.86 7.80 18.97; Si75 7.84 7.80 18.97"}, {"state": "S in the fourth atomic layer (under a dimer row)", "formula": "Si₂₂₃H₄₈S", "forms_relaxed_by_dft": 2, "bonded_neighbours_Å": {"S59": "Si43 2.39, Si39 2.39, Si76 2.45, Si75 2.46"}, "loewdin_charges_e": {"S59": -0.07, "mean of all atoms": 0.04}, "moments_muB": {"cell": 0.0, "Si75": 0.11}, "gap_eV": {"r²SCAN+rVV10": 0.23, "HSE06-D3(BJ)": 0.39}, "band_edges_from_the_vacuum_eV": {"r²SCAN+rVV10": {"highest_filled": -4.02, "lowest_empty": -3.79}, "HSE06-D3(BJ)": {"highest_filled": -3.99, "lowest_empty": -3.6}}, "dipole_e_Å": 0.25, "positions_Å": "Si39 9.76 5.78 21.53; Si43 9.75 9.83 21.53; S59 9.76 7.80 20.26; Si75 7.63 7.80 19.03; Si76 11.88 7.80 19.03"}, {"state": "S in the sixth atomic layer", "formula": "Si₂₂₃H₄₈S", "forms_relaxed_by_dft": 2, "bonded_neighbours_Å": {"S87": "Si102 2.36, Si71 2.42, Si75 2.43, Si103 2.73"}, "loewdin_charges_e": {"S87": -0.11, "mean of all atoms": 0.04}, "gap_eV": {"r²SCAN+rVV10": 0.3, "HSE06-D3(BJ)": 0.46}, "band_edges_from_the_vacuum_eV": {"r²SCAN+rVV10": {"highest_filled": -4.08, "lowest_empty": -3.78}, "HSE06-D3(BJ)": {"highest_filled": -4.03, "lowest_empty": -3.57}}, "dipole_e_Å": 0.23, "positions_Å": "Si71 7.69 3.83 19.08; Si75 7.69 7.87 19.08; S87 7.66 5.85 17.74; Si102 5.76 5.85 16.35; Si103 9.95 5.85 16.27"}, {"state": "S in the ninth atomic layer", "formula": "Si₂₂₃H₄₈S", "forms_relaxed_by_dft": 2, "bonded_neighbours_Å": {"S139": "Si122 2.44, Si151 2.47, Si155 2.47, Si123 2.54"}, "loewdin_charges_e": {"S139": -0.12, "mean of all atoms": 0.04}, "gap_eV": {"r²SCAN+rVV10": 0.31, "HSE06-D3(BJ)": 0.47}, "band_edges_from_the_vacuum_eV": {"r²SCAN+rVV10": {"highest_filled": -4.1, "lowest_empty": -3.79}, "HSE06-D3(BJ)": {"highest_filled": -4.06, "lowest_empty": -3.58}}, "dipole_e_Å": 0.15, "positions_Å": "Si122 5.77 7.80 15.01; Si123 9.89 7.80 15.10; S139 7.80 7.80 13.66; Si151 7.80 5.76 12.28; Si155 7.80 9.85 12.28"}, {"state": "S in the top atomic layer, without that site's H", "formula": "Si₂₂₃H₄₇S", "forms_relaxed_by_dft": 1, "bonded_neighbours_Å": {"S11": "Si12 2.30, Si23 2.35, Si27 2.37"}, "loewdin_charges_e": {"S11": -0.16, "mean of all atoms": 0.04}, "moments_muB": {"cell": 1.0, "Si27": 0.11}, "gap_eV": {"r²SCAN+rVV10": 0.16, "HSE06-D3(BJ)": 0.31}, "band_edges_from_the_vacuum_eV": {"r²SCAN+rVV10": {"highest_filled": -3.89, "lowest_empty": -3.73}, "HSE06-D3(BJ)": {"highest_filled": -3.85, "lowest_empty": -3.54}}, "dipole_e_Å": 0.25, "positions_Å": "S11 8.53 7.79 24.10; Si12 10.83 7.80 24.14; Si23 7.98 5.80 22.99; Si27 7.97 9.81 22.99"}, {"state": "H₂ in the gas", "formula": "H₂", "bonded_neighbours_Å": {"H1": "H2 0.74"}, "loewdin_charges_e": {"H1": 0.04, "mean of all atoms": 0.04}, "homo_lumo_gap_eV": {"r²SCAN+rVV10": 10.91, "HSE06-D3(BJ)": 11.48}}]}, "notes_on_the_results": {"doubts": ["As DFT relaxed the state “S in the top atomic layer”, S11–Si12 parted.", "As DFT relaxed the state “S in the second atomic layer”, S23–Si38 parted.", "The slab is bonded otherwise in the state “S in the top atomic layer” than in “S in the ninth atomic layer” (S11–Si12 parted), so the energy between them includes that rebuilding.", "The slab is bonded otherwise in the state “S in the second atomic layer” than in “S in the ninth atomic layer” (S23–Si38 parted), so the energy between them includes that rebuilding.", "The slab is bonded otherwise in the state “S in the third atomic layer (between the dimer rows)” than in “S in the ninth atomic layer” (Si23–S38 parted), so the energy between them includes that rebuilding.", "The slab is bonded otherwise in the state “S in the third atomic layer (under a dimer row)” than in “S in the ninth atomic layer” (Si23–S39 parted), so the energy between them includes that rebuilding.", "In the deep reference the dopant's electrons are spread out, while with the dopant in a shallower site they're trapped on one or two other atoms. That value includes this trapping, which a hybrid tends to favour."]}, "run_times": ["r²SCAN+rVV10 relaxation in our DFT code, with the learned potential PET-MAD choosing the steps, 19 runs (272 atoms): 132 to 1,626 s each on 16 vCPUs (AMD EPYC, Intel Xeon).", "r²SCAN+rVV10 single point in our DFT code, with a search for lower electronic states, 13 runs (271 to 272 atoms): 337 to 2,244 s each on 16 vCPUs (AMD EPYC, Intel Xeon, Intel Xeon 6975P-C).", "a run of our DFT code that needed more memory, 12 runs (271 to 272 atoms): 265 to 1,654 s each on 16 vCPUs (AMD EPYC, AMD EPYC 9755, Intel Xeon).", "r²SCAN+rVV10 single point in our DFT code, with a search for lower electronic states, 7 runs (272 atoms): 444 to 1,032 s each on 32 vCPUs (AMD EPYC 9755, Intel Xeon).", "r²SCAN+rVV10 relaxation in our DFT code, with the learned potential PET-MAD choosing the steps (271 atoms): 345 s on 32 vCPUs (AMD EPYC).", "r²SCAN+rVV10 relaxation of a molecule in our DFT code, with the learned potential PET-MAD choosing the steps (2 atoms): 15 s on 8 vCPUs (AMD EPYC).", "r²SCAN+rVV10 single point of a molecule in our DFT code, with a search for lower electronic states (2 atoms): 18 s on 8 vCPUs (AMD EPYC).", "rev-vdW-DF2 single point in our DFT code, with a search for lower electronic states, 9 runs (271 to 272 atoms): 173 to 906 s each on 16 vCPUs (AMD EPYC, Intel Xeon, Intel Xeon 6975P-C).", "RPBE single point in our DFT code, with a search for lower electronic states, 9 runs (271 to 272 atoms): 176 to 1,315 s each on 16 vCPUs (AMD EPYC, Intel Xeon).", "HSE06-D3(BJ) single point in our DFT code, with a search for lower electronic states, 6 runs (272 atoms): 36 to 44 s each on one H100.", "HSE06-D3(BJ) single point in our DFT code, with a search for lower electronic states, 3 runs (271 to 272 atoms): 1,052 to 1,339 s each on 32 vCPUs (AMD EPYC, Intel Xeon).", "rev-vdW-DF2 single point of a molecule in our DFT code, with a search for lower electronic states (2 atoms): 9 s on 8 vCPUs (AMD EPYC).", "RPBE single point of a molecule in our DFT code, with a search for lower electronic states (2 atoms): 6 s on 8 vCPUs (AMD EPYC).", "HSE06-D3(BJ) single point of a molecule in our DFT code, with a search for lower electronic states (2 atoms): 9 s on 8 vCPUs (AMD EPYC).", "ωB97M-V single point of a molecule in our DFT code, with a search for lower electronic states (2 atoms): 22 s on 8 vCPUs (AMD EPYC)."]}